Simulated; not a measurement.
{"formula": "Gd2Si2O7", "space_group": "P-1", "property": "magnetic ordering temperature, exchange couplings and magnons", "method": {"name": "r²SCAN fit to collinear orders' energies, with a classical Monte Carlo", "program": "The DFT code and UppASD 6.0.2", "known_error": "Our tests had too few crystals with such spins to give its error."}, "notes": ["These values belong to the calculated collinear order, which may well not be the real one, and another order would have others.", "The couplings are from the energies of collinear orders, with the relaxed crystal held. 24 runs were made, in cells of up to 88 atoms. The k-meshes have 12 to 18 points.", "The model leaves out anisotropy, which can hold a collinear order against a small gain.", "The Curie–Weiss temperature is much rougher than an ordering temperature, and can have the wrong sign where couplings compete.", "A coupling's neighbours are the number of such pairs that an atom of its first site has, on average.", "With the same couplings, quantum spins S would have mean-field and Curie–Weiss temperatures (S + 1)/S times as large as these classical ones.", "The model leaves out the spins' dipolar energy, which matters where they order at a few kelvin.", "An element's sites are numbered as they come in the structure.", "The remaining notes are on the crystal's structure and ground state.", "The gap in r²SCAN is typically 20 to 30% too narrow, by our tests.", "r²SCAN can choose the wrong magnetic order, or give one to a crystal that really has none."], "caution": "The crystal's structure or ground state is in some doubt; see the notes after the results.", "values": {"curie_temperature_K": null, "mean_field_temperature_K": null, "curie_weiss_temperature_K": -5.4, "model_keeps_the_order": false, "magnon_bandwidth_meV": null, "mean_spins_with_what_they_induce_μB": {"Gd1": 7.0, "Gd2": 7.0, "Gd3": 7.0, "Gd4": 7.0}, "chief_couplings": [{"pair": "Gd1–Gd2", "distance_Å": 3.49, "neighbours": 1, "spins": "opposed", "J_meV": -0.59}, {"pair": "Gd2–Gd4", "distance_Å": 3.72, "neighbours": 1, "spins": "opposed", "J_meV": -0.5}, {"pair": "Gd2–Gd4", "distance_Å": 3.84, "neighbours": 1, "spins": "opposed", "J_meV": -0.16}, {"pair": "Gd2–Gd4", "distance_Å": 4.11, "neighbours": 1, "spins": "opposed", "J_meV": -0.07}, {"pair": "Gd2–Gd3", "distance_Å": 3.75, "neighbours": 1, "spins": "parallel", "J_meV": -0.18}, {"pair": "Gd1–Gd3", "distance_Å": 3.77, "neighbours": 1, "spins": "opposed", "J_meV": -0.34}, {"pair": "Gd1–Gd3", "distance_Å": 3.8, "neighbours": 1, "spins": "opposed", "J_meV": -0.37}, {"pair": "Gd1–Gd3", "distance_Å": 3.89, "neighbours": 1, "spins": "opposed", "J_meV": 0.08}, {"pair": "Gd1–Gd3", "distance_Å": 5.05, "neighbours": 1, "spins": "opposed", "J_meV": 0.01}, {"pair": "Gd3–Gd4", "distance_Å": 3.79, "neighbours": 1, "spins": "opposed", "J_meV": -0.4}, {"pair": "Gd1–Gd1", "distance_Å": 3.86, "neighbours": 1, "spins": "parallel", "J_meV": -0.29}, {"pair": "Gd1–Gd1", "distance_Å": 5.07, "neighbours": 1, "spins": "parallel", "J_meV": -0.04}, {"pair": "Gd2–Gd2", "distance_Å": 4.01, "neighbours": 1, "spins": "parallel", "J_meV": -0.13}, {"pair": "Gd3–Gd3", "distance_Å": 4.24, "neighbours": 1, "spins": "parallel", "J_meV": -0.03}, {"pair": "Gd1–Gd4", "distance_Å": 5.03, "neighbours": 1, "spins": "parallel", "J_meV": -0.01}]}, "structure": {"cell": {"a": 6.679, "b": 6.713, "c": 12.136, "alpha": 94.06, "beta": 90.73, "gamma": 91.53}, "sites": [["Gd", "2i", 0.0516, 0.3267, 0.1166], ["Gd", "2i", 0.1181, 0.0874, 0.3598], ["Gd", "2i", 0.3315, 0.8255, 0.1069], ["Gd", "2i", 0.3659, 0.2312, 0.6313], ["Si", "2i", 0.1476, 0.6245, 0.3839], ["Si", "2i", 0.1529, 0.1509, 0.8835], ["Si", "2i", 0.3755, 0.7307, 0.5955], ["Si", "2i", 0.4884, 0.6699, 0.8248], ["O", "2i", 0.0006, 0.6666, 0.0819], ["O", "2i", 0.0025, 0.9905, 0.8149], ["O", "2i", 0.0328, 0.232, 0.5721], ["O", "2i", 0.0772, 0.4192, 0.3164], ["O", "2i", 0.2276, 0.9098, 0.6216], ["O", "2i", 0.2327, 0.0868, 0.0016], ["O", "2i", 0.2894, 0.776, 0.3157], ["O", "2i", 0.2888, 0.5757, 0.493], ["O", "2i", 0.3028, 0.7101, 0.9058], ["O", "2i", 0.3433, 0.2141, 0.8128], ["O", "2i", 0.3587, 0.4867, 0.1276], ["O", "2i", 0.3783, 0.1377, 0.2094], ["O", "2i", 0.3992, 0.58, 0.6968], ["O", "2i", 0.4168, 0.1731, 0.4454]], "relaxed_in": "r²SCAN", "starting_structure": "a measured one from the Crystallography Open Database"}, "ground_state": {"method": "r²SCAN", "program": "dft", "energy_above_hull_meV_per_atom": 0, "magnetic_order": "ferrimagnetic", "kind_of_order_is_decided_in_this_method": false}, "notes_on_the_results": {"notes": ["They are fitted to E = −Σ J e·e over pairs of unit vectors, so a positive J favours parallel spins. There are 16 couplings, out to 5.1 Å, which take in those of longer bonds. Of the couplings, 1 is too small to tell from none, and taken as none. The fit misses the energies by 0.00 meV per spin, where those energies span 1.2 meV per spin.", "All of one atom's couplings add up to: Gd1 +0.87, Gd2 +1.00, Gd3 +0.80, Gd4 +1.12 meV. In such a sum each counts as positive where it favours this order. In the model, parallel spins lie 1.2 meV per spin above this order, with the structure held.", "Cooled in UppASD, the model ends in another collinear order, 0.12 meV per spin below this order. That gain is 19.8% of the cooled state's energy. In that state the Gd2–Gd3 pairs at 3.75 Å that are parallel in this order have a mean cosine of −1.00, and the Gd1–Gd3 pairs at 3.89 Å that are opposed in this order have a mean cosine of +1.00.", "In a classical Monte Carlo (UppASD) the cooled state orders at 2.0 K, against 4.6 K in mean field. Since that state isn't the collinear order that was calculated, neither of its temperatures is given as a value.", "The remaining notes are on the crystal's structure and ground state.", "The magnetic order is undecided, since the lowest states are too close to rank with confidence. Its opposed Gd moments are equal, as in an antiferromagnet, and it counts as ferrimagnetic only because no symmetry relates their sites."]}, "run_times": {"this_property": ["r²SCAN single point, 24 runs (spin-polarised): from 43 s (44 atoms, 18 k-points) to 3.7 min (88 atoms, 12 k-points) on 16 vCPUs, summing to 55 min.", "UppASD, classical Heisenberg Monte Carlo temperature scan with the model's ground state (8 spins and 26 couplings per cell, supercells of some thousands of spins): 36 s on 16 vCPUs (AMD EPYC).", "Together these used 15 vCPU-hours."]}}